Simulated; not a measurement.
{"formula": "La3NbO7", "space_group": "Cmcm", "property": "a calculation that gave no result", "of": {"calculation": "a search for hops corrected by DFT", "settings": {"ion": "O", "by": "vacancy", "directions": 3}}, "method": {"name": "a search for hops corrected by DFT, for the crystal as relaxed in r²SCAN", "program": "UPET 0.3.1, and the DFT code"}, "notes": ["The remaining notes are on the crystal's structure and ground state.", "A measured crystal that otherwise matches it is reported with a distortion to a lower symmetry, which the calculated one lacks.", "In a wide-gap oxide of Ti, V, Nb, Ta, Mo or W, the gap in r²SCAN is typically 0 to 15% below the measured edge of absorption, by our tests."], "structure": {"cell": {"a": 11.195, "b": 7.56, "c": 7.785}, "sites": [["La", "4a", 0, 0, 0], ["La", "8g", 0.2258, 0.3004, 0.25], ["Nb", "4b", 0, 0.5, 0], ["O", "4c", 0, 0.4352, 0.25], ["O", "8g", 0.13, 0.0254, 0.25], ["O", "16h", 0.1244, 0.3148, 0.5339]], "relaxed_in": "r²SCAN", "starting_structure": "a calculated one from the Materials Project"}, "ground_state": {"method": "r²SCAN", "program": "dft", "energy_above_hull_meV_per_atom": 0, "magnetic_order": "none"}, "notes_on_the_results": {"notes": ["No barrier is given for O by vacancies in all three directions, since one candidate hop's saddle wasn't reached or wasn't sought, and the learned potential's rough energy halfway along it leaves open that this hop gives a lower path. The search ran in the learned potential PET-MAD, in a supercell of 88 atoms that repeats every 10.9 Å, with the crystal's lattice held. The vacancy is made by removing O²⁻, against a uniform background charge. In PET-MAD the perfect supercell is slightly unstable: relaxed from small random shifts, its atoms end up to 0.21 Å from their sites, and its energy falls by 2.0 meV per atom, or 0.18 eV in all. The hops are those of the distorted supercell, with one of each kind standing for the rest. As the potential relaxes it in this supercell, without DFT, the vacancy is split, with one O between two empty sites, O3 and O3, that lie 2.85 Å apart (that O has 1 Nb at 1.92 Å and 3 La at 2.58 to 2.84 Å). It is 0.37 eV higher at O2 and 1.30 eV higher at O1. A plain vacancy at O3 isn't stable. In r²SCAN, the split form on O3/O3 is the lowest, and O2 is 0.61 eV higher. Energies are counted from the vacancy's lowest form, and the potential's values, in the same supercell, are in brackets. Those, and the lengths of the hops, come from structures that the potential relaxed and DFT didn't. The vacancy's hop calculated in r²SCAN is one from the split form on O3/O3 to O2, in which 2 atoms move together, by 3.44 and 1.13 Å, with its saddle at 1.17 eV (0.97). The potential's own energies, on structures that it relaxed and DFT didn't, give 0.97 eV in this supercell. Taken as they stand, DFT's give a path in all three directions at 1.17 eV. That figure fails a check, so it may be far off, and doesn't count as a value. The path also needs 2 other kinds of hop, with lower saddles, which only the potential calculated. In the supercell the potential has 0.65 eV for the saddle that limits its own easiest path, and on the same structures, with no atom moved, a second potential, PET-OMat, has 0.70 eV."]}, "run_times": {"this_calculation": ["The learned potential PET-MAD, relaxations and nudged elastic bands for a vacancy's hops (87 atoms, at least 24 paths, minima and saddles relaxed again with 263 atoms): 64 min on 16 vCPUs (Intel Xeon).", "The learned potential PET-MAD, finite-difference Hessian to precondition DFT's steps, 3 runs (87 atoms): 69 to 75 s each on 4 vCPUs, summing to 3.5 min.", "r²SCAN single point, 8 runs (87 atoms, 1 k-point, charged cell): 24 to 35 s each on 4 vCPUs (AMD EPYC), summing to 3.9 min.", "Together these used 18 vCPU-hours."]}}